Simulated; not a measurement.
{"formula": "Ba3Ag", "space_group": "Cmcm", "property": "surface energy and work function", "of": {"face": "(0 0 1)", "termination": "Ba, with BaAg at 2.07 Å beneath it as cut"}, "method": {"name": "r²SCAN on a slab", "program": "dft", "known_error": "In our r²SCAN tests on four faces of Fe and Ni, work functions were 0.25 to 1.0 eV too low, and Fe's mean surface energy matched measurement; other magnets' are untested."}, "notes": ["The slab was started in the crystal's magnetic order, and no other was tried at the face.", "The surface stress is rough: in our test on one face of a metal, it went from 0.8 to 1.9 N/m with the mesh and the thickness.", "Layers, chains or molecules can stay where the learned potential left them, with forces under the limit, so the outer atoms' moves are unsure.", "The cut breaks 20.2 Ba–Ba (4.34 to 4.54 Å) and 5.8 Ba–Ag (4.09 to 4.11 Å) bonds per nm², for the two new faces together.", "The slab is bare and stoichiometric. A learned potential (PET-OMat) chose its cut and starting positions, from which r²SCAN relaxed it. A reconstruction may have been missed, and no other thickness was tried.", "The remaining notes are on the crystal's structure and ground state.", "r²SCAN can give a metal moments that are too large, or that the real one lacks, and can choose the wrong order."], "caution": "The crystal's structure or ground state is in some doubt; see the notes after the results.", "values": {"surface_energy_J_per_m2": 0.32, "work_function_eV": 2.43, "tensile_surface_stress_averaged_over_directions_N_per_m": 0.2, "outer_atoms_move_out_from_slab_middle_A": {"Ba": -0.19}}, "structure": {"cell": {"a": 4.631, "b": 14.967, "c": 11.608}, "sites": [["Ba", "4c", 0, 0.0844, 0.25], ["Ba", "8f", 0, 0.3591, 0.0721], ["Ag", "4c", 0, 0.7526, 0.25]], "relaxed_in": "r²SCAN", "starting_structure": "a calculated one from the Alexandria database", "slab": {"atoms": 8, "thickness_A": 11.6, "surface_cell": {"a": 4.63, "b": 7.83, "gamma": 72.8}}}, "ground_state": {"method": "r²SCAN", "program": "dft", "energy_above_hull_meV_per_atom": 9, "magnetic_order": "ferromagnetic", "kind_of_order_is_decided_in_this_method": false}, "notes_on_the_results": {"notes": ["The remaining notes are on the crystal's structure and ground state.", "The magnetic order is undecided, since a rougher run with opposed spins, which are slight within the atomic spheres, ended near or below parallel spins and wasn't followed up."]}, "run_times": {"this_property": ["The learned potential PET-OMat, first guess at the structure, which DFT may not use (8 atoms): 10 s on 4 vCPUs (Intel Xeon).", "The learned potential PET-OMat, screening and relaxations of candidate slabs, 3 runs (at most 96 atoms): from 21 s (1 face) to 2.5 min (13 faces) on 16 vCPUs (AMD EPYC), summing to 3.5 min.", "r²SCAN relaxation in a fixed cell, 3 runs (spin-polarised, cell with vacuum): from 1.9 min (8 atoms, 64 k-points, 5 steps) to 7.0 min (16 atoms, 24 k-points, 7 steps) on 16 vCPUs, summing to 12 min.", "r²SCAN single point, 6 runs (spin-polarised): from 2.2 min (8 atoms, 504 k-points) to 4.2 min (8 atoms, 528 k-points) on 16 vCPUs, summing to 19 min.", "Together these used 9.0 vCPU-hours.", "These runs were for 3 cuts of its faces together."]}}